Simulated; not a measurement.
{"formula": "YF3", "space_group": "P-3c1", "property": "refractive index and optical absorption", "method": {"name": "r²SCAN by independent particles, moved to HSE06's gap, without excitons, local fields, phonons or spin–orbit coupling", "program": "dft", "known_error": "In our tests on 54 crystals with direct gaps over 1.2 eV, it missed the refractive index measured below the gap by 3% on average, while Abbe numbers were about a quarter too high, and absorption near the edge was often only half the measured."}, "notes": ["The onsets rest on HSE06's gap, which is too narrow in such halides, and leave out excitons, which lower a real edge and so take back part of that error. In our tests on five, that gap lay from 1.5 eV under the measured edge of absorption to 0.3 above it.", "The remaining notes are on the crystal's structure and ground state.", "A real form can lie above another if it is made at high pressure or temperature. DFT can also misrank two forms, as r²SCAN puts rutile above anatase, and hcp Co above bcc.", "The gap of a halide in r²SCAN is typically 25 to 35% too narrow, by our tests."], "structure": {"cell": {"a": 6.765, "c": 6.95}, "sites": [["Y", "6f", 0.3458, 0, 0.25], ["F", "2a", 0, 0, 0.25], ["F", "4d", "1/3", "2/3", 0.1822], ["F", "12g", 0.0675, 0.3742, 0.9211]], "relaxed_in": "r²SCAN", "starting_structure": "a calculated one from the Materials Project"}, "values": {"refractive_index_at_long_wavelengths": 1.59, "electronic_permittivity": 2.52, "refractive_index_at_589_nm": 1.6, "refractive_index_at_589_nm_by_polarisation": {"across c": 1.6, "along c": 1.59}, "birefringence_at_long_wavelengths": 0.008, "birefringence_at_589_nm": 0.009, "abbe_number": 99, "onset_of_direct_absorption_at_1_per_μm_eV": 10.27, "onset_above_band_gap_eV": 0.25, "onset_of_direct_absorption_at_10_per_μm_eV": 10.49, "direct_absorption_at_589_nm_per_μm": 0, "efficiency_of_an_ideal_solar_cell_0.5_μm_thick_by_direct_absorption_percent": 0.0}, "measured": ["Measured on YF3 (Pnma): electronic permittivity 2.397 (along b, 295 K, polarized infrared reflectance).", "Measured on YF3 (Pnma): electronic permittivity 2.289 (along a, 295 K, polarized infrared reflectance).", "Measured on YF3 (Pnma): electronic permittivity 2.453 (along c, 295 K, polarized infrared reflectance).", "Measured on YF3 (Pnma): refractive index 1.46 (at 2500 nm)."], "ground_state": {"method": "r²SCAN", "program": "dft", "energy_above_hull_meV_per_atom": 27, "magnetic_order": "none"}, "notes_on_the_results": {"notes": ["Every transition is moved up by 1.57 eV, which makes the least direct gap 10.02 eV, as in HSE06. That is also its band gap.", "The transition across r²SCAN's least direct gap, at Γ, is weak: its Kane energy 2|p|²/m is 0.12 eV, as a mean over polarisations (0.18 across c and 0.00 along c). That is summed over the 2 transitions within about 0.03 eV of the lowest. The first transition at that point whose mean Kane energy is 1 eV or more lies 0.89 eV higher.", "The polarisations' onsets lie close together: their spread, from where one reaches 1 per μm to where all do, is 0.05 eV.", "Up to 17 eV, the mean ε₂, smoothed, has peaks of 4.9 at 12.3 eV and 4.5 at 13.3 eV.", "The remaining notes are on the crystal's structure and ground state.", "The crystal lies 27 meV per atom above another structure of this formula, a measured one (COD 4124705) in space group Pnma."]}, "run_times": {"this_property": ["HSE06 single point with band energies (24 atoms, 18 k-points, bands at 2 k-points): 17 s on 16 vCPUs (AMD EPYC).", "r²SCAN single point with independent-particle optics, 2 runs (24 atoms, 4×4×4 k-mesh): 15 s (1 k-point for the optics, 83 empty bands) and 11 min (106 empty bands) on 4 vCPUs (AMD EPYC).", "Together these used 51 vCPU-minutes."]}}